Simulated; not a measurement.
{"formula": "RbAuHfTe3", "space_group": "P2_1/m", "property": "orbital make-up of the electronic states", "method": {"name": "r²SCAN+rVV10, with Löwdin's projections of the states", "program": "our DFT code", "known_error": "In our tests on 61 crystals, our DFT code and VASP agreed within 0.05 eV on a centre and 1 point on a share nine times in ten, but another choice of orbitals often changes a share by 10 to 60% of itself, and typically moves a centre by 0.1 eV, or by 0.3 for an early metal's d and 0.7 for a metal's p."}, "notes": ["Our DFT code projects the states on free atoms' orbitals, made orthogonal by Löwdin's method, and our own script averages over energy, so counts and shares are approximate.", "A shell's centre is the mean energy of the middle 80% of its filled states, over all its element's atoms, and its marks are the means around their 10% and 90% points. Its count includes its share of the bonds, so a formally empty shell has one too.", "Energies are from the valence-band top, and states are counted down to −12 eV, or −17 for Rb 4p, Hf 5d, Te 5s and Te 5p. A shell may have gaps between its marks, so its centre is a mean and needn't be a level. Weight in a distant band can pull a mark far out, and the centre too.", "The shares of the highest filled and the lowest empty state are means over any states that are degenerate with them. Those within 0.3 eV can differ, since a flatter band nearby can outweigh that state.", "The rest of the states lies in shells that aren't named, such as most elements' outer s, or in no orbital, as between the atoms. Most metals' empty p shells aren't projected on, so their neighbours' counts and shares take in part of that weight.", "The remaining notes are on the crystal's structure and ground state.", "The ground state's two gaps alone don't show whether spin–orbit coupling has inverted the bands.", "Without spin–orbit coupling, a narrow gap in r²SCAN+rVV10 of a compound of Sb, Te, Hg or Tl can be too wide as well as too narrow."], "values": {"filled_shells": {"Rb 4p": {"electrons_per_atom": 6.0, "centre_eV": -12.01, "lower_mark_eV": -12.4, "upper_mark_eV": -11.5}, "Au 5d": {"electrons_per_atom": 9.7, "centre_eV": -4.71, "lower_mark_eV": -5.8, "upper_mark_eV": -2.5}, "Hf 5d": {"electrons_per_atom": 2.8, "centre_eV": null, "lower_mark_eV": null, "upper_mark_eV": -1.4}, "Te 5s": {"electrons_per_atom": 1.8, "centre_eV": -11.58, "lower_mark_eV": -12.5, "upper_mark_eV": -8.4}, "Te 5p": {"electrons_per_atom": 4.6, "centre_eV": -3.0, "lower_mark_eV": -5.4, "upper_mark_eV": -1.2}}, "shares_within_0.3_eV_of_the_valence_band_top_percent": {"Te 5p": 70, "Au 5d": 15, "Hf 5d": 13, "the rest": 2}, "shares_within_0.3_eV_of_the_conduction_band_bottom_percent": {"Hf 5d": 74, "Te 5p": 12, "Au 5d": 1, "Te 5s": 1, "the rest": 12}, "shares_of_the_highest_filled_state_percent": {"Te 5p": 72, "Au 5d": 14, "Hf 5d": 13, "the rest": 1}, "shares_of_the_lowest_empty_state_percent": {"Hf 5d": 77, "Te 5p": 8, "Te 5s": 1, "Au 5d": 1, "the rest": 13}}, "structure": {"cell": {"a": 8.961, "b": 4.175, "c": 10.864, "beta": 112.66}, "sites": [["Rb", "2e", 0.2404, 0.25, 0.2126], ["Au", "2e", 0.4192, 0.25, 0.892], ["Hf", "2e", 0.7997, 0.25, 0.3282], ["Te", "2e", 0.4077, 0.25, 0.6384], ["Te", "2e", 0.7645, 0.25, 0.0597], ["Te", "2e", 0.9534, 0.25, 0.6247]], "relaxed_in": "r²SCAN+rVV10", "starting_structure": "a calculated one from the Alexandria database"}, "ground_state": {"method": "r²SCAN+rVV10", "program": "our DFT code", "energy_above_hull_meV_per_atom": 0, "magnetic_order": "none"}, "notes_on_the_results": {"notes": ["Part of Hf 5d lies far down, among the s bands, which pull its lower mark down to −8.9 eV, and can pull its centre too, which comes out at −3.34 eV, so neither is given as a value.", "The highest energy at which Rb 4p holds most of the states is −11.75 eV, with no empty range between that and the next filled states.", "These states are calculated without spin–orbit coupling, which would split Au 5d, Hf 5d, Rb 4p and Te 5p, and could mix or swap the make-up of the band edges."]}, "run_times": {"this_property": ["Our DFT code, r²SCAN+rVV10 single point with density of states (12 atoms, 84 k-points, 546-point k-mesh for the density of states): 79 s on 16 vCPUs (Intel Xeon)."]}}